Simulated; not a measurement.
{"material": "YGe on H-terminated diamond(001)", "family": "contacts to diamond", "design": {"semiconductor": "diamond", "face": "(001)", "contact": "YGe", "termination": "H"}, "name": "YGe on H-terminated diamond(001)", "semiconductor": "diamond", "semiconductor_face": "(001)", "contact": "YGe", "contact_structure": "CrB type", "contact_space_group": "Cmcm", "spin": "none, so any magnetic order is left out", "terminating_element": "H", "segregated_element": null, "method": "Periodic cells of alternating semiconductor and contact, each with two interfaces and its own orientation of the contact, which takes the strain. The learned potential PET-MAD chose each cell's endings and arrangement. Our DFT code then relaxed all but the semiconductor's middle in r²SCAN (PAW, 480 eV). A barrier joins r²SCAN's Fermi level to the bulk's HSE06 band edges through the electrostatic potential in that middle, with spin–orbit coupling in the valence edge. It and the interface energy are means of the cell's two interfaces. The interface energy is against the bulk semiconductor and the strained contact, whose strain energy is the learned potential's, at the chemical potentials given, which are in the middle of any range that is left free, and against the pure element for any added atoms. That with no reservoir has each cell at the potentials that favour it least, of those that the two crystals allow. A relaxation has settled once its forces are under 0.12 eV/Å and the next step promises under 0.03 eV, or once they are under 0.35 eV/Å and two steps have gained under 0.03 eV.", "check_against_measurements": {"summary": "This method failed its comparison with measurements on such contacts. Against published hole barriers of 38 contacts on bare or terminated diamond, it was 0.62 eV off (root mean square), and 0.31 eV too high on average. The difference between two contacts or terminations was 0.66 eV off, which ties with the 0.67 eV of predicting none. Compounds and interface energies are unchecked. That comparison came before terminated faces were made to keep their order, and a rerun of most of those cases was no better. The calculated gap is 5.30 eV, against a measured 5.47 (as quoted by Baumann and Nemanich, Journal of Applied Physics 83, 2072, 1998). So these values are this method's, and aren't known to be a real contact's.", "properties": {}}, "notes": ["with one cell, the barrier is that of the arrangement found, and another search could give a different one", "every interface is clean and at 0 K; the search lets the outer 3 to 4 Å of each crystal mix, which for a reactive metal can take up most or all of the contact, as that may be only 11 Å thick", "the search is short and can miss the lowest arrangement, and the barriers have no image lowering or band bending", "the k-mesh is shifted to leave out the zone's centre, so states at a band's very edge aren't sampled; a negative barrier means that the Fermi level lies in the band, and its size is rough", "VASP supplied the band edges' small steps from the k-mesh to the true extrema, and the spin–orbit shift", "each face has one terminating atom for each of its outer atoms, and the search favoured arrangements that keep that layer on it under the contact"], "caution": "Some of these results are doubtful; see the notes after them.", "electron_barrier_eV": 4.94, "hole_barrier_eV": 0.35, "hse06_band_gap_eV": 5.3, "interface_energy_J_per_m2": 1.07, "interface_energy_with_no_reservoir_J_per_m2": 1.07, "values_are": "means over the cells", "cells_without_a_result": 0, "barrier_standard_error_eV": 0.14, "barrier_standard_error_is": "from the 0.14 eV by which such a contact's cells usually scatter", "chemical_potentials_against_the_elements_eV": {"C": 0.0, "Y": -1.0, "Ge": -1.0}, "cells": [{"contact_face": "(010)", "contact_strains_percent": [6.8, -6.7], "area_angstrom2": 50.7, "formula": "C160H16Ge18Y18", "electron_barrier_eV": 4.94, "hole_barrier_eV": 0.35, "interface_energy_J_per_m2": 1.07, "k_mesh": [6, 4, 1], "largest_force_eV_per_angstrom": 0.257, "relaxation_settled": true, "thickest_mixed_layer_angstrom": 0.0, "contact_atoms": 36, "contact_atoms_over_3.6_angstrom_from_the_semiconductors": 36, "structure_from_the_learned_potential": {"lattice_angstrom": [[2.518, 5.035, 0.0], [-7.553, 5.035, 0.0], [-0.049, 0.719, 39.155]], "species": ["Y", "Y", "Y", "Y", "Y", "Y", "Ge", "Ge", "Ge", "H", "H", "H", "H", "H", "H", "H", "H", "C", "C", "C", "C", "C", "C", "C", "C", "C", "C", "C", "C", "C", "C", "C", "C", "C", "C", "C", "C", "C", "C", "C", "C", "C", "C", "C", "C", "C", "C", "C", "C", "C", "C", "C", "C", "C", "C", "C", "C", "C", "C", "C", "C", "C", "C", "C", "C", "C", "C", "C", "C", "C", "C", "C", "C", "C", "C", "C", "C", "C", "C", "C", "C", "C", "C", "C", "C", "C", "C", "C", "C", "C", "C", "C", "C", "C", "C", "C", "C", "C", "C", "C", "C", "C", "C", "C", "C", "C", "C", "C", "C", "C", "C", "C", "C", "C", "C", "C", "C", "C", "C", "C", "C", "C", "C", "C", "C", "C", "C", "C", "C", "C", "C", "C", "C", "C", "C", "C", "C", "C", "C", "C", "C", "C", "C", "C", "C", "C", "C", "C", "C", "C", "C", "C", "C", "C", "C", "C", "C", "C", "C", "C", "C", "C", "C", "C", "C", "C", "C", "C", "C", "C", "C", "C", "C", "C", "C", "C", "C", "H", "H", "H", "H", "H", "H", "H", "H", "Ge", "Ge", "Ge", "Y", "Y", "Y", "Y", "Y", "Y", "Ge", "Ge", "Ge", "Ge", "Ge", "Ge", "Y", "Y", "Y", "Y", "Y", "Y", "Ge", "Ge", "Ge", "Ge", "Ge", "Ge"], "cartesian_positions_angstrom": [[-3.581, 6.288, -14.982], [2.316, 4.642, -14.951], [-1.896, 3.054, -14.957], [0.956, 2.108, -12.44], [-5.0, 3.546, -12.42], [-0.273, 5.646, -12.408], [-3.194, 5.752, -12.134], [-5.166, 9.564, -12.069], [-2.011, 3.355, -12.04], [-3.775, 7.529, -8.949], [-3.769, 5.056, -8.945], [-1.257, 7.527, -8.947], [-1.261, 2.493, -8.947], [-6.288, 7.544, -8.94], [-1.266, 5.048, -8.942], [1.264, 5.057, -8.941], [-6.298, 5.058, -8.946], [-3.774, 7.1, -7.942], [-3.775, 5.482, -7.939], [-1.256, 2.067, -7.94], [-1.26, 5.483, -7.939], [-6.294, 7.103, -7.938], [-1.259, 7.101, -7.939], [1.26, 5.487, -7.937], [-6.293, 5.486, -7.94], [-2.518, 5.128, -7.126], [0.001, 2.427, -7.128], [-2.518, 7.459, -7.129], [-2.516, 2.423, -7.131], [-5.034, 7.455, -7.131], [-5.034, 5.131, -7.13], [0.001, 5.13, -7.129], [-0.0, 0.093, -7.127], [-5.034, 3.779, -6.315], [-5.035, 8.808, -6.315], [-2.518, 3.774, -6.313], [0.002, 3.778, -6.314], [-2.516, 6.293, -6.14], [-0.0, 1.26, -6.141], [0.001, 6.295, -6.14], [-5.035, 6.292, -6.141], [-1.257, 3.775, -5.386], [-3.776, 8.81, -5.386], [-3.777, 3.777, -5.385], [1.262, 3.776, -5.386], [-6.295, 6.295, -5.291], [-1.259, 1.26, -5.29], [-1.258, 6.295, -5.29], [-3.776, 6.296, -5.291], [-3.775, 2.526, -4.447], [-6.293, 5.026, -4.449], [-3.777, 5.028, -4.448], [-1.259, 2.526, -4.447], [-1.259, 5.026, -4.447], [1.259, 5.026, -4.448], [1.26, 2.527, -4.448], [-3.778, 7.563, -4.447], [-5.036, 7.553, -3.561], [-7.553, 5.036, -3.561], [-2.518, 5.036, -3.561], [-2.518, 7.553, -3.561], [-5.036, 5.036, -3.561], [0.0, 2.518, -3.561], [0.0, 5.036, -3.561], [-2.518, 2.518, -3.561], [-5.036, 8.812, -2.67], [0.0, 1.259, -2.67], [-2.518, 6.294, -2.67], [-5.036, 3.777, -2.67], [-5.036, 6.294, -2.67], [0.0, 3.777, -2.67], [0.0, 6.294, -2.67], [-2.518, 3.777, -2.67], [-3.777, 6.294, -1.78], [-3.777, 8.812, -1.78], [-1.259, 3.777, -1.78], [-1.259, 6.294, -1.78], [-3.777, 3.777, -1.78], [-6.294, 6.294, -1.78], [1.259, 3.777, -1.78], [-1.259, 1.259, -1.78], [-3.777, 7.553, -0.89], [-6.294, 5.036, -0.89], [-1.259, 5.036, -0.89], [-3.777, 2.518, -0.89], [-3.777, 5.036, -0.89], [-6.294, 7.553, -0.89], [1.259, 5.036, -0.89], [-1.259, 2.518, -0.89], [-2.518, 5.036, 0.0], [-2.518, 7.553, 0.0], [0.0, 2.518, 0.0], [0.0, 5.036, 0.0], [-2.518, 2.518, 0.0], [-5.036, 5.036, 0.0], [-5.036, 7.553, 0.0], [-7.553, 5.036, 0.0], [-2.518, 6.294, 0.89], [-5.036, 3.777, 0.89], [0.0, 3.777, 0.89], [0.0, 6.294, 0.89], [-2.518, 3.777, 0.89], [-5.036, 6.294, 0.89], [-5.036, 8.812, 0.89], [0.0, 1.259, 0.89], [-1.259, 3.777, 1.78], [-1.259, 6.294, 1.78], [-6.294, 6.294, 1.78], [1.259, 3.777, 1.78], [-1.259, 1.259, 1.78], [-3.777, 3.777, 1.78], [-3.777, 6.294, 1.78], [-3.777, 8.812, 1.78], [-1.259, 5.036, 2.67], [-1.259, 7.553, 2.67], [-6.294, 7.553, 2.67], [1.259, 5.036, 2.67], [-1.259, 2.518, 2.67], [-3.777, 5.036, 2.67], [-3.777, 7.553, 2.67], [-6.294, 5.036, 2.67], [0.0, 2.518, 3.561], [0.0, 5.036, 3.561], [-5.036, 5.036, 3.561], [-5.036, 7.553, 3.561], [-7.553, 5.036, 3.561], [-2.518, 2.518, 3.561], [-2.518, 5.036, 3.561], [-2.518, 7.553, 3.561], [-5.037, 8.826, 4.45], [-2.52, 6.282, 4.451], [-5.038, 3.789, 4.448], [-0.0, 1.245, 4.45], [-5.037, 6.282, 4.449], [-0.0, 6.282, 4.448], [0.002, 3.79, 4.451], [-2.52, 3.789, 4.451], [-3.778, 8.822, 5.339], [-3.78, 6.28, 5.338], [1.259, 3.793, 5.344], [-6.295, 6.28, 5.339], [-1.26, 3.79, 5.338], [-1.259, 6.282, 5.339], [-1.26, 1.248, 5.34], [-3.781, 3.793, 5.34], [1.26, 2.516, 6.176], [-3.777, 7.551, 6.178], [-1.256, 7.554, 6.177], [-1.256, 2.52, 6.179], [-6.293, 5.034, 6.277], [-3.777, 5.038, 6.281], [-1.26, 5.036, 6.28], [1.258, 5.039, 6.283], [0.003, 2.516, 7.029], [-5.036, 7.55, 7.027], [-2.516, 2.518, 7.027], [-2.516, 7.548, 7.026], [-0.001, 5.034, 7.207], [-2.519, 5.033, 7.208], [-5.037, 5.033, 7.206], [2.52, 5.034, 7.203], [-0.0, 3.682, 8.016], [-5.035, 8.717, 8.014], [-2.516, 6.387, 8.018], [-5.036, 6.386, 8.017], [-2.515, 3.679, 8.018], [0.005, 1.351, 8.017], [-5.034, 3.679, 8.014], [-0.002, 6.389, 8.014], [-1.256, 3.321, 8.826], [-1.258, 1.705, 8.825], [-3.776, 3.328, 8.826], [1.26, 3.329, 8.827], [-3.776, 6.743, 8.824], [-3.775, 8.36, 8.826], [-6.292, 6.745, 8.83], [-1.256, 6.749, 8.827], [-3.78, 3.762, 9.829], [-1.239, 3.755, 9.831], [-1.262, 1.282, 9.833], [1.256, 3.756, 9.832], [-3.779, 8.791, 9.831], [-1.25, 6.322, 9.833], [-3.781, 6.297, 9.823], [-6.289, 6.317, 9.837], [0.855, 3.246, 12.917], [-4.809, 4.469, 12.96], [-0.332, 5.624, 13.021], [0.076, 0.497, 13.297], [-2.145, 3.421, 13.305], [-3.673, 7.048, 13.324], [0.995, 2.932, 15.839], [-4.863, 4.527, 15.839], [-0.694, 6.165, 15.874], [-3.623, 7.054, 16.41], [-0.224, 0.379, 16.453], [-1.958, 3.66, 16.444], [-2.787, 5.368, 18.223], [-4.445, 8.74, 18.219], [-1.097, 2.02, 18.239], [-5.709, 6.22, 18.833], [0.166, 4.535, 18.843], [-4.04, 2.848, 18.835], [-2.774, 5.371, 21.199], [-4.456, 8.722, 21.203], [-1.088, 2.023, 21.21], [-5.724, 6.208, 21.815], [0.17, 4.544, 21.822], [-4.035, 2.857, 21.803], [-4.893, 4.501, 23.597], [0.992, 2.854, 23.627], [-0.644, 6.252, 23.588]]}, "structure_relaxed_in_r2scan": {"lattice_angstrom": [[2.518, 5.035, 0.0], [-7.553, 5.035, 0.0], [-0.063, 0.735, 39.128]], "species": ["Y", "Y", "Y", "Y", "Y", "Y", "Ge", "Ge", "Ge", "H", "H", "H", "H", "H", "H", "H", "H", "C", "C", "C", "C", "C", "C", "C", "C", "C", "C", "C", "C", "C", "C", "C", "C", "C", "C", "C", "C", "C", "C", "C", "C", "C", "C", "C", "C", "C", "C", "C", "C", "C", "C", "C", "C", "C", "C", "C", "C", "C", "C", "C", "C", "C", "C", "C", "C", "C", "C", "C", "C", "C", "C", "C", "C", "C", "C", "C", "C", "C", "C", "C", "C", "C", "C", "C", "C", "C", "C", "C", "C", "C", "C", "C", "C", "C", "C", "C", "C", "C", "C", "C", "C", "C", "C", "C", "C", "C", "C", "C", "C", "C", "C", "C", "C", "C", "C", "C", "C", "C", "C", "C", "C", "C", "C", "C", "C", "C", "C", "C", "C", "C", "C", "C", "C", "C", "C", "C", "C", "C", "C", "C", "C", "C", "C", "C", "C", "C", "C", "C", "C", "C", "C", "C", "C", "C", "C", "C", "C", "C", "C", "C", "C", "C", "C", "C", "C", "C", "C", "C", "C", "C", "C", "C", "C", "C", "C", "C", "C", "H", "H", "H", "H", "H", "H", "H", "H", "Ge", "Ge", "Ge", "Y", "Y", "Y", "Y", "Y", "Y", "Ge", "Ge", "Ge", "Ge", "Ge", "Ge", "Y", "Y", "Y", "Y", "Y", "Y", "Ge", "Ge", "Ge", "Ge", "Ge", "Ge"], "cartesian_positions_angstrom": [[-3.561, 6.269, -14.969], [2.333, 4.632, -14.955], [-1.88, 3.036, -14.936], [1.039, 2.104, -12.409], [-5.035, 3.529, -12.441], [-0.293, 5.647, -12.414], [-3.226, 5.726, -12.088], [-5.189, 9.622, -12.089], [-2.031, 3.372, -12.014], [-3.777, 7.524, -8.948], [-3.773, 5.07, -8.955], [-1.255, 7.524, -8.952], [-1.262, 2.49, -8.944], [-6.294, 7.532, -8.946], [-1.261, 5.058, -8.951], [1.269, 5.06, -8.952], [-6.302, 5.056, -8.95], [-3.776, 7.103, -7.937], [-3.777, 5.482, -7.942], [-1.258, 2.068, -7.935], [-1.257, 5.482, -7.94], [-6.296, 7.101, -7.937], [-1.258, 7.107, -7.94], [1.261, 5.481, -7.941], [-6.294, 5.479, -7.941], [-2.518, 5.122, -7.132], [-0.0, 2.431, -7.128], [-2.517, 7.468, -7.13], [-2.517, 2.429, -7.131], [-5.035, 7.468, -7.131], [-5.035, 5.122, -7.133], [0.002, 5.123, -7.132], [0.003, 0.087, -7.129], [-5.035, 3.78, -6.32], [-5.034, 8.811, -6.319], [-2.517, 3.775, -6.32], [0.002, 3.779, -6.319], [-2.518, 6.293, -6.139], [0.002, 1.259, -6.136], [0.0, 6.294, -6.14], [-5.036, 6.294, -6.139], [-1.258, 3.776, -5.396], [-3.775, 8.812, -5.396], [-3.776, 3.776, -5.395], [1.26, 3.774, -5.395], [-6.292, 6.294, -5.289], [-1.259, 1.259, -5.292], [-1.258, 6.294, -5.292], [-3.777, 6.294, -5.292], [-3.775, 2.526, -4.452], [-6.293, 5.026, -4.452], [-3.778, 5.026, -4.453], [-1.26, 2.526, -4.452], [-1.259, 5.026, -4.453], [1.259, 5.025, -4.454], [1.259, 2.527, -4.45], [-3.778, 7.562, -4.453], [-5.036, 7.553, -3.561], [-7.553, 5.036, -3.561], [-2.518, 5.036, -3.561], [-2.518, 7.553, -3.561], [-5.036, 5.036, -3.561], [0.0, 2.518, -3.561], [0.0, 5.036, -3.561], [-2.518, 2.518, -3.561], [-5.036, 8.812, -2.67], [0.0, 1.259, -2.67], [-2.518, 6.294, -2.67], [-5.036, 3.777, -2.67], [-5.036, 6.294, -2.67], [0.0, 3.777, -2.67], [0.0, 6.294, -2.67], [-2.518, 3.777, -2.67], [-3.777, 6.294, -1.78], [-3.777, 8.812, -1.78], [-1.259, 3.777, -1.78], [-1.259, 6.294, -1.78], [-3.777, 3.777, -1.78], [-6.294, 6.294, -1.78], [1.259, 3.777, -1.78], [-1.259, 1.259, -1.78], [-3.777, 7.553, -0.89], [-6.294, 5.036, -0.89], [-1.259, 5.036, -0.89], [-3.777, 2.518, -0.89], [-3.777, 5.036, -0.89], [-6.294, 7.553, -0.89], [1.259, 5.036, -0.89], [-1.259, 2.518, -0.89], [-2.518, 5.036, 0.0], [-2.518, 7.553, 0.0], [0.0, 2.518, 0.0], [0.0, 5.036, 0.0], [-2.518, 2.518, 0.0], [-5.036, 5.036, 0.0], [-5.036, 7.553, 0.0], [-7.553, 5.036, 0.0], [-2.518, 6.294, 0.89], [-5.036, 3.777, 0.89], [0.0, 3.777, 0.89], [0.0, 6.294, 0.89], [-2.518, 3.777, 0.89], [-5.036, 6.294, 0.89], [-5.036, 8.812, 0.89], [0.0, 1.259, 0.89], [-1.259, 3.777, 1.78], [-1.259, 6.294, 1.78], [-6.294, 6.294, 1.78], [1.259, 3.777, 1.78], [-1.259, 1.259, 1.78], [-3.777, 3.777, 1.78], [-3.777, 6.294, 1.78], [-3.777, 8.812, 1.78], [-1.259, 5.036, 2.67], [-1.259, 7.553, 2.67], [-6.294, 7.553, 2.67], [1.259, 5.036, 2.67], [-1.259, 2.518, 2.67], [-3.777, 5.036, 2.67], [-3.777, 7.553, 2.67], [-6.294, 5.036, 2.67], [0.0, 2.518, 3.561], [0.0, 5.036, 3.561], [-5.036, 5.036, 3.561], [-5.036, 7.553, 3.561], [-7.553, 5.036, 3.561], [-2.518, 2.518, 3.561], [-2.518, 5.036, 3.561], [-2.518, 7.553, 3.561], [-5.036, 8.826, 4.45], [-2.516, 6.281, 4.449], [-5.034, 3.789, 4.45], [-0.001, 1.245, 4.449], [-5.035, 6.281, 4.451], [0.001, 6.282, 4.448], [0.001, 3.79, 4.448], [-2.518, 3.79, 4.448], [-3.776, 8.823, 5.34], [-3.775, 6.278, 5.34], [1.258, 3.786, 5.341], [-6.296, 6.283, 5.341], [-1.259, 3.786, 5.337], [-1.257, 6.28, 5.34], [-1.259, 1.241, 5.342], [-3.774, 3.787, 5.341], [1.258, 2.517, 6.18], [-3.776, 7.55, 6.175], [-1.258, 7.551, 6.179], [-1.258, 2.516, 6.175], [-6.293, 5.035, 6.287], [-3.775, 5.033, 6.288], [-1.257, 5.032, 6.285], [1.261, 5.03, 6.29], [-0.002, 2.517, 7.026], [-5.033, 7.553, 7.025], [-2.515, 2.52, 7.025], [-2.519, 7.552, 7.025], [-0.0, 5.037, 7.213], [-2.514, 5.034, 7.212], [-5.033, 5.032, 7.213], [2.52, 5.034, 7.216], [-0.003, 3.688, 8.02], [-5.034, 8.721, 8.024], [-2.516, 6.381, 8.02], [-5.034, 6.381, 8.02], [-2.518, 3.688, 8.022], [0.001, 1.347, 8.023], [-5.039, 3.685, 8.022], [-0.004, 6.384, 8.019], [-1.259, 3.328, 8.833], [-1.262, 1.706, 8.823], [-3.777, 3.33, 8.829], [1.257, 3.331, 8.827], [-3.775, 6.74, 8.828], [-3.777, 8.36, 8.83], [-6.292, 6.748, 8.827], [-1.261, 6.746, 8.826], [-3.785, 3.758, 9.837], [-1.245, 3.751, 9.844], [-1.27, 1.282, 9.832], [1.254, 3.747, 9.838], [-3.775, 8.788, 9.837], [-1.253, 6.326, 9.836], [-3.778, 6.303, 9.835], [-6.29, 6.334, 9.841], [0.829, 3.284, 12.927], [-4.839, 4.5, 12.983], [-0.362, 5.638, 12.962], [0.055, 0.517, 13.325], [-2.17, 3.435, 13.327], [-3.632, 7.043, 13.305], [1.004, 2.92, 15.842], [-4.862, 4.527, 15.852], [-0.676, 6.152, 15.855], [-3.604, 7.047, 16.4], [-0.225, 0.373, 16.445], [-1.942, 3.65, 16.435], [-2.78, 5.365, 18.213], [-4.447, 8.73, 18.211], [-1.093, 2.012, 18.244], [-5.71, 6.21, 18.842], [0.175, 4.528, 18.855], [-4.022, 2.84, 18.842], [-2.77, 5.366, 21.175], [-4.447, 8.717, 21.176], [-1.096, 2.022, 21.188], [-5.724, 6.206, 21.804], [0.165, 4.542, 21.821], [-4.035, 2.857, 21.786], [-4.883, 4.498, 23.585], [1.01, 2.852, 23.62], [-0.65, 6.254, 23.592]]}}], "notes_on_the_results": {"notes": ["at hole barriers under 0.59 eV the Fermi level is inside r²SCAN's own valence band, whose holes may hold the barrier up"]}, "run_times": ["structure search with the learned potential PET-MAD (212 atoms): 1,471 s on 16 vCPUs (AMD EPYC).", "r²SCAN relaxation in our DFT code (212 atoms): 196 s on 16 vCPUs (AMD EPYC).", "r²SCAN single point in our DFT code (212 atoms): 1,054 s on 16 vCPUs (AMD EPYC)."]}